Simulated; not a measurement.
{"formula": "Y2CdGe2", "space_group": "P4/mbm", "property": "surface energy and work function", "of": {"face": "(1 1 0)", "terminations": ["Y, with 2 Cd at 0.73 Å beneath it as cut", "Ge, with Y2Ge2 at 1.25 Å beneath it as cut"]}, "method": {"name": "r²SCAN on a slab", "program": "dft", "known_error": "In our r²SCAN tests, work functions were 0.2 eV too low on average and up to 0.7 (37 faces of 16 crystals), and five elements' mean surface energies within 21% of measurement; compounds' are untested."}, "notes": ["The surface stress is rough: in our test on one face of a metal, it went from 0.8 to 1.9 N/m with the mesh and the thickness.", "The cut breaks 13.9 Y–Ge (2.94 to 3.06 Å), 9.2 Cd–Ge (2.90 Å), 9.2 Y–Cd (3.41 Å) and 2.3 Y–Y (3.69 Å) bonds per nm², for the two new faces together.", "The slab's two sides differ, so its energy and stress are their means, and any pair of numbers is in the order of the terminations.", "The slab is bare and stoichiometric. A learned potential (PET-OMat) chose its cut and starting positions, from which r²SCAN relaxed it, with its middle held. A reconstruction may have been missed, and no other thickness was tried."], "structure": {"cell": {"a": 7.296, "c": 4.198}, "sites": [["Y", "4g", 0.1789, 0.6789, 0], ["Cd", "2b", 0, 0, 0.5], ["Ge", "4h", 0.379, 0.879, 0.5]], "relaxed_in": "r²SCAN", "starting_structure": "a calculated one from the Materials Project", "slab": {"atoms": 30, "thickness_A": 15.5, "surface_cell": {"a": 4.2, "b": 10.32, "gamma": 90.0}}}, "values": {"mean_surface_energy_J_per_m2": 1.22, "work_function_eV": [3.41, 4.31], "mean_tensile_surface_stress_averaged_over_directions_N_per_m": 1.4, "outer_atoms_move_out_from_slab_middle_A": [{"Y": -0.11}, {"Ge": -0.03}]}, "ground_state": {"method": "r²SCAN", "program": "dft", "energy_above_hull_meV_per_atom": 0, "magnetic_order": "none"}, "notes_on_the_results": {"notes": ["Another cut of this face gives 1.22 J/m²."]}, "run_times": {"this_property": ["The learned potential PET-OMat, first guess at the structure, which DFT may not use (10 atoms): 8 s on 4 vCPUs (AMD EPYC).", "The learned potential PET-OMat, screening and relaxations of candidate slabs, 4 runs (at most 112 atoms): from 24 s (1 face) to 4.0 min (11 faces) on 16 vCPUs, summing to 6.0 min.", "r²SCAN relaxation in a fixed cell, 5 runs (cell with vacuum, 5 steps): from 30 s (30 atoms, 25 k-points) to 56 s (30 atoms, 36 k-points) on 16 vCPUs (AMD EPYC), summing to 3.6 min.", "r²SCAN single point, 9 runs: from 11 s (10 atoms, 936 k-points) to 57 s (30 atoms, 78 k-points, cell with vacuum) on 16 vCPUs (AMD EPYC), summing to 5.2 min.", "Together these used 4.0 vCPU-hours.", "These runs were for 5 cuts of its faces together."]}}